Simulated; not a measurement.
{"formula": "Mn3Al9Si", "space_group": "P6_3/mmc", "property": "surface energy and work function", "of": {"face": "(0 0 0 1)", "terminations": ["Si, with 3 Al at 0.48 Å beneath it as cut", "3 Al, with Mn3Al3 at 1.45 Å beneath it as cut"]}, "method": {"name": "r²SCAN on a slab", "program": "dft", "known_error": "In our r²SCAN tests on four faces of Fe and Ni, work functions were 0.25 to 1.0 eV too low, and Fe's mean surface energy matched measurement; other magnets' are untested."}, "notes": ["The slab was started in the crystal's magnetic order, and no other was tried at the face.", "The surface stress is rough: in our test on one face of a metal, it went from 0.8 to 1.9 N/m with the mesh and the thickness.", "The moments are sizes, for each element's outermost atoms, however deep those lie. Each is within a sphere whose radius is about 0.4 of its atom's shortest bond, so a change in that bond at the face changes the value by that alone.", "The cut breaks 37.3 Al–Al (2.79 to 2.91 Å), 12.4 Mn–Al (2.64 Å), 6.2 Al–Si (2.66 Å) and 6.2 Mn–Si (2.44 Å) bonds per nm², for the two new faces together.", "The slab's two sides differ, so its energy and stress are their means, and any pair of numbers is in the order of the terminations.", "The slab is bare and stoichiometric. A learned potential (PET-OMat) chose its cut and starting positions, from which r²SCAN relaxed it, with its middle held. A reconstruction may have been missed, and no other thickness was tried.", "The remaining notes are on the crystal's structure and ground state.", "r²SCAN can give a metal moments that are too large, or that the real one lacks, and can choose the wrong order."], "structure": {"cell": {"a": 7.467, "c": 7.682}, "sites": [["Mn", "6h", 0.1166, 0.2332, 0.25], ["Al", "6h", 0.4573, 0.9146, 0.25], ["Al", "12k", 0.2025, 0.405, 0.5619], ["Si", "2a", 0, 0, 0]], "relaxed_in": "r²SCAN", "starting_structure": "a calculated one from the Materials Project", "slab": {"atoms": 52, "thickness_A": 15.4, "surface_cell": {"a": 7.47, "b": 7.47, "gamma": 120.0}}}, "values": {"mean_surface_energy_J_per_m2": 1.5, "work_function_eV": [4.49, 4.11], "mean_tensile_surface_stress_averaged_over_directions_N_per_m": 0.8, "outer_atoms_move_out_from_slab_middle_A": [{"Si": 0.1}, {"Al": -0.15}], "moment_within_spheres_of_topmost_atoms_μB": [{"Mn": 2.32}, {"Mn": 2.58}], "their_moment_within_spheres_in_the_crystal_μB": [{"Mn": 1.94}, {"Mn": 1.94}]}, "ground_state": {"method": "r²SCAN", "program": "dft", "energy_above_hull_meV_per_atom": 0, "magnetic_order": "ferromagnetic"}, "run_times": {"this_property": ["The learned potential PET-OMat, first guess at the structure, which DFT may not use (26 atoms): 8 s on 4 vCPUs (Intel Xeon).", "The learned potential PET-OMat, screening and relaxations of candidate slabs, 4 runs: from 55 s (at most 96 atoms, 1 face) to 2.8 min (at most 200 atoms, 8 faces) on 16 vCPUs (AMD EPYC), summing to 6.5 min.", "r²SCAN relaxation in a fixed cell, 4 runs (25 k-points, spin-polarised, cell with vacuum): from 4.8 min (52 atoms, 4 steps) to 28 min (78 atoms, 6 steps) on 16 vCPUs, summing to 65 min.", "r²SCAN single point, 7 runs (spin-polarised): from 56 s (26 atoms, 576 k-points) to 45 min (78 atoms, 64 k-points, cell with vacuum) on 16 vCPUs, summing to 88 min.", "Together these used 42 vCPU-hours.", "These runs were for 4 cuts of its faces together."]}}